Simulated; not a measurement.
{"formula": "Ti3Sn", "space_group": "Cmcm", "property": "a calculation that gave no result", "of": {"calculation": "the spins' linear response", "settings": {"transition": "Néel", "functional": "r2SCAN"}}, "method": {"name": "the spins' linear response, for the crystal as relaxed in r²SCAN", "program": "dft"}, "notes": ["The remaining notes are on the crystal's structure and ground state.", "r²SCAN can give a metal moments that are too large, or that the real one lacks, and can choose the wrong order."], "caution": "The crystal's structure or ground state is in some doubt; see the notes after the results.", "structure": {"cell": {"a": 5.736, "b": 10.628, "c": 4.739}, "sites": [["Ti", "4c", 0, 0.1826, 0.25], ["Ti", "8g", 0.2365, 0.9283, 0.25], ["Sn", "4c", 0, 0.6667, 0.25]], "relaxed_in": "r²SCAN", "starting_structure": "a calculated one from the Materials Project"}, "ground_state": {"method": "r²SCAN", "program": "dft", "energy_above_hull_meV_per_atom": 5, "magnetic_order": "antiferromagnetic"}, "notes_on_the_results": {"notes": ["The calculation in r²SCAN gave no ordering temperature. The response didn't end in the time that it was given, so there are no values.", "The remaining notes are on the crystal's structure and ground state.", "The crystal lies 5 meV per atom above another structure of this formula, one built by analogy in space group Pm-3n.", "In its magnetic order, a distortion strains the crystal by up to 0.9% and shifts atoms by up to 0.08 Å, which is averaged out in the structure that is given."]}, "run_times": {"this_calculation": ["r²SCAN single point (16 atoms, 48 k-points, spin-polarised, light settings): 81 s on 4 vCPUs (Intel Xeon).", "r²SCAN single point with exchange couplings, unfinished (16 atoms, 396 k-points, spin-polarised): 5.0 h on 16 vCPUs (AMD EPYC).", "Together these used 80 vCPU-hours."]}}